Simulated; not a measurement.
{"formula": "Lu2S3", "space_group": "R-3c", "property": "band gap", "method": {"name": "HSE06, without phonons or spin–orbit coupling, but for the values that name the coupling", "program": "dft", "known_error": "In our tests on 150 semiconductors to which it gave 1 to 4 eV, HSE06 missed the measured gap by 0.3 eV on average, and was up to about 1 eV too narrow in ionic ones."}, "notes": ["In our tests on 16 gaps under 4 eV, HSE06 with the coupling was 0.2 eV narrower than measured on average, and it can be 1 eV narrower in an ionic crystal.", "Coordinates of k are in the reciprocal axes of the conventional cell.", "The remaining notes are on the crystal's structure and ground state.", "A real form can lie above another if it is made at high pressure or temperature. DFT can also misrank two forms, as r²SCAN puts rutile above anatase, and hcp Co above bcc."], "values": {"band_gap_eV": 3.49, "gap_type": "indirect", "valence_top_at": "Γ", "conduction_bottom_at": "zone-boundary point k = (0, 0.5, 1)", "least_direct_gap_eV": 3.85, "least_direct_gap_at": "Γ", "band_gap_with_spin_orbit_eV": 3.44}, "measured": ["Measured: band gap 3.2 eV.", "Measured: band gap 3.44 eV (295 K, optical absorption edge)."], "structure": {"cell": {"a": 6.715, "c": 18.195}, "sites": [["Lu", "12c", 0, 0, 0.1512], ["S", "18e", 0.3045, 0, 0.25]], "relaxed_in": "r²SCAN", "starting_structure": "a calculated one from the Materials Project"}, "ground_state": {"method": "r²SCAN", "program": "dft", "energy_above_hull_meV_per_atom": 16, "band_gap_eV": 2.86, "magnetic_order": "none"}, "notes_on_the_results": {"notes": ["The gap with spin–orbit coupling is HSE06's, less the 0.05 eV that the coupling takes from the gap in r²SCAN on this structure.", "The remaining notes are on the crystal's structure and ground state.", "The crystal lies 16 meV per atom above another structure of this formula, one built by analogy with a form of Sc₂S₃, in space group Fddd."]}, "run_times": {"this_property": ["HSE06 single point with band energies (10 atoms, 50 k-points, bands at 5 k-points): 18 s on 16 vCPUs (AMD EPYC).", "r²SCAN+SOC single point with band energies (10 atoms, 50 k-points, with a search for the band edges over many further k-points): 12 s on 16 vCPUs (AMD EPYC).", "Together these used 8.0 vCPU-minutes.", "Of these, the runs added for a study of the band edges with spin–orbit coupling (methods run: r²SCAN+SOC) used 3.2 vCPU-minutes.", "A calculation may also rest on runs that weren't added for it."]}}